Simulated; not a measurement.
{"formula": "Ag2HgGeS4", "space_group": "Pc", "property": "point defect", "of": {"defect": "N on S's site", "site": ["S", "2a", 0.6081, 0.1179, 0.9922]}, "method": {"name": "DD-RSH-CAM supercell at one k-point, with the atoms held where r²SCAN left them after a search in PBEsol, and corrected for its size", "program": "VASP 6.6.1, with our DFT code for the band gap and the permittivities, and pydefect 0.10.1 for the correction", "known_error": "Four deep acceptors' levels were 0.4 to 1.2 eV deeper than measured."}, "notes": ["VASP then ran DD-RSH-CAM on four of the defect's structures and on the perfect cell, with the atoms held. Those are the states that were stable in r²SCAN or might become so, and the hybrid hasn't tested any other charge. The valence-band top is the perfect cell's highest level, moved by r²SCAN's step from its k-point to the true top, and the gap of 1.9 eV is DD-RSH-CAM's by our DFT code. These values leave out spin–orbit coupling, which narrows the ground state's gap by 0.02 eV. DD-RSH-CAM's share of exact exchange falls from 100% at short range to 14% at long range, which is the inverse of the crystal's electronic permittivity, and is half way between at 0.4 Å.", "Only the nearest neighbours are listed, so longer bonds may be left out.", "The remaining notes are on the crystal's structure and ground state.", "r²SCAN puts Cu's and Ag's filled d levels too high, so such a compound's gap is typically 0.6 to 1.1 eV too narrow, and can close."], "caution": "Some of these results are doubtful; see the notes after them.", "values": {"host_band_gap_eV": 1.94, "stable_charges": null, "transition_levels": [{"charges": "+2/+1", "above_valence_band_eV": null, "below_conduction_band_eV": null}, {"charges": "+1/-1", "above_valence_band_eV": null, "below_conduction_band_eV": null}]}, "structure": {"cell": {"a": 6.661, "b": 6.928, "c": 10.405, "beta": 129.46}, "sites": [["Ag", "2a", 0, 0.1512, 0], ["Ag", "2a", 0.2283, 0.317, 0.7537], ["Hg", "2a", 0.7211, 0.3116, 0.2383], ["Ge", "2a", 0.491, 0.1822, 0.4975], ["S", "2a", 0.1596, 0.1835, 0.5001], ["S", "2a", 0.3676, 0.3322, 0.267], ["S", "2a", 0.6081, 0.1179, 0.9922], ["S", "2a", 0.8278, 0.3295, 0.7285]], "relaxed_in": "r²SCAN", "starting_structure": "a calculated one from the Materials Project"}, "ground_state": {"method": "r²SCAN", "program": "our DFT code", "energy_above_hull_meV_per_atom": 0, "magnetic_order": "none"}, "notes_on_the_results": {"notes": ["Charges from +3 to −1 were calculated, in a supercell of 48 atoms whose images lie 9.6 Å apart. There, at one mean-value k-point, away from Γ, VASP relaxed 16 defect structures with PBEsol, and then, with r²SCAN, the best at each charge that the defect held. A relaxation stops, often at its first step in the second functional, once it is predicted to gain under 4 meV more in the first or 8 meV in the second, and that gain is counted. One that runs out of steps may have up to 50 meV left. The size correction (after Kumagai and Oba) uses a static permittivity of 12.0 to 13.4 by axis. Of three sites it is on the one that is lowest at a charge of −1, by 0.05 and 0.08 eV in PBEsol. Its other charges were started only there, and on another site its levels may differ. Of the four sites that S has, only three were calculated.", "As the Fermi level rises through the gap, the defect's charge seems to go from +2 to +1, then −1. (+2/+1) isn't settled, and came out 0.52 eV above the valence-band top and 1.42 eV below the conduction-band bottom. (+1/−1) isn't settled: at a charge of 0, the search for a trapped hole found only one that has at most a quarter of its orbital on any one atom, and whose depth this method can't give. Such a carrier can still be a small polaron that one atom shares with its neighbours. By r²SCAN or r²SCAN+rVV10, with the self-interaction taken out, most that we examined had over two thirds of their orbital on seven atoms. Whatever that state's energy, the charges +1 and −1 cross 0.63 eV above the valence-band top and 1.31 eV below the conduction-band bottom, so the acceptor level is at least that deep. The charge of +1 may not be stable at all, since the state at a charge of 0 may lie lower.", "Counting from the valence-band top, the study from r²SCAN's energies, in HSE06's gap of 1.5 eV, has (+2/−1) unsettled at 0.24 eV.", "At a charge of −1, it has 1 Ge at 1.81 Å, 1 Hg at 2.17 Å and 2 Ag at 2.23 to 2.26 Å, where S had 1 Ge at 2.23 Å, 1 Hg at 2.54 Å and 2 Ag at 2.56 Å. At a charge of +1, it has 1 S at 1.80 Å, 1 Ge at 1.86 Å and 2 Ag at 2.25 to 2.34 Å, where S had 1 Ge at 2.23 Å, 1 Hg at 2.54 Å and 2 Ag at 2.56 Å (of which 1 Hg is now 4.33 Å away), and lies 1.0 Å off the site, and one S atom has moved 0.9 Å towards the defect's site. At a charge of +2, with one unpaired electron and 78% of the atoms' spin on one N and one S, it has 1 S at 1.73 Å, 1 Ge at 1.91 Å and 2 Ag at 2.24 to 2.38 Å, where S had 1 Ge at 2.23 Å, 1 Hg at 2.54 Å and 2 Ag at 2.56 Å (of which 1 Hg is now 4.32 Å away), and lies 1.0 Å off the site, and one S atom has moved 1.0 Å towards the defect's site.", "At a charge of +2, DD-RSH-CAM leaves a force of 1.4 eV/Å, net of any in the perfect cell, on an atom, so that state might gain up to some tenths of an eV by relaxing."]}, "run_times": {"this_property": ["Our DFT code, r²SCAN DFPT permittivity and Born charges with their ground state (16 atoms, 72 k-points, 294-point k-mesh for the density and further k-points of its own for the field's response): 6.9 min on 16 vCPUs (AMD EPYC).", "Our DFT code, RPA@r²SCAN dielectric matrix at one q-point with its ground state (16 atoms, 2 k-points, 1,547 empty bands, 150 eV screening cutoff): 43 s on 16 vCPUs (AMD EPYC).", "Our DFT code, DD-RSH-CAM single point (16 atoms, 54 k-points): 3.6 min on 32 vCPUs (AMD EPYC).", "Our DFT code, DD-RSH-CAM's screened stand-in single point with band energies (16 atoms, 54 k-points, bands at 1 k-point): 3.7 min on 32 vCPUs (AMD EPYC).", "Our DFT code, HSE06 single point with band energies (16 atoms, 54 k-points, bands at 1 k-point): 2.2 min on 32 vCPUs (AMD EPYC).", "Our DFT code, r²SCAN single point with band energies (16 atoms, 54 k-points, bands at 4 k-points): 20 s on 4 vCPUs (AMD EPYC 9R45).", "Our DFT code, r²SCAN DFPT Γ-point phonons, permittivity and Born charges with their ground state (16 atoms, 72 k-points, 294-point k-mesh for the density and further k-points of its own for the field's response): 9.4 min on 16 vCPUs (Intel Xeon).", "pydefect, finite-size charge corrections, 25 runs: 2 to 3 s each on 4 vCPUs (AMD EPYC), summing to 54 s.", "Its runs, timed or not, include those on the perfect crystal, and the semilocal search for the defect's structures."]}}